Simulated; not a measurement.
{"formula": "Pd2Pt4Ag", "space_group": "C2/m", "property": "optical response and colour of a metal", "method": {"name": "r²SCAN", "program": "dft", "known_error": "In our tests on 21 metals, its reflectance near 633 nm missed the measured one by 4 percentage points in the median, but by 19 to 28 in copper, TiN and AuAl₂, and in an earlier test by 38 in VN."}, "notes": ["The spectrum is that of independent particles, without local fields or spin–orbit coupling. The free electrons' damping isn't calculated, but taken as 0.1 eV. The transitions between bands are smeared by 0.1 eV, and their lifetimes, which would smooth peaks and dips, are left out.", "A reflectance is a flat surface's at normal incidence, and the colour is that of its mirror reflection in daylight. They and ε are means over polarisations. The film is free-standing and has that mean ε, and the sunlight is AM1.5G. The sphere is far smaller than the wavelength, and a value for a range is a mean over photon energy.", "The lowest plasmon is taken as the first energy at which ε₁ rises through zero with an ε₂ under 2, or under 5 if that zero is sharp."], "structure": {"cell": {"a": 8.738, "b": 3.962, "c": 6.299, "beta": 99.06}, "sites": [["Pd", "4i", 0.2867, 0, 0.8585], ["Pt", "4i", 0.1443, 0, 0.4306], ["Pt", "4i", 0.4286, 0, 0.2908], ["Ag", "2a", 0, 0, 0]], "relaxed_in": "r²SCAN", "starting_structure": "a calculated one from the Alexandria database"}, "values": {"unscreened_plasma_energy_of_free_electrons_eV": 4.04, "least_unscreened_plasma_energy_over_polarisations_eV": 3.59, "polarisation_of_plasmon_and_onset": "in the direction in which the crystal conducts best", "lowest_plasmon_eV": null, "interband_onset_eV": null, "reflectance_percent": {"450 nm": 68, "550 nm": 73, "633 nm": 76, "650 nm": 76}, "permittivity_at_633_nm": {"ε1": -21, "ε2": 21}, "interband_ε2": {"0.5 eV": 225, "0.75 eV": 109, "1 eV": 62, "1.25 eV": 45, "1.5 eV": 34, "2 eV": 20, "3 eV": 10, "5 eV": 4.6}, "plasmonic_quality_−ε1/ε2_at_633_nm": 0.99, "colour_CIELAB": {"L*": 89, "a*": 0, "b*": 4, "C*": 4}, "sunlight_absorbed_by_an_opaque_piece_percent": 23, "daylight_through_a_10_nm_film_percent": 20, "width_of_hyperbolic_range_eV": 0.0, "absorption_of_a_small_sphere_in_water_um2_per_um3": {"400 to 700 nm": 13, "700 to 1350 nm": 2.3}, "mean_interband_ε2_from_800_to_2500_nm": 81}, "ground_state": {"method": "r²SCAN", "program": "dft", "energy_above_hull_meV_per_atom": 40, "magnetic_order": "none"}, "notes_on_the_results": {"notes": ["The free electrons' plasma energy is 4.04 eV (4.3 at 21° from c, 4.2 along b and 3.6 at 30° from a). The plasmon is given for light polarised in the direction in which the crystal conducts best. That polarisation's ε₁ first rises through zero at 6.90 eV, but with an ε₂ of 3.5 that is too damped to count as a plasmon. With such a loss a zero counts only if its width is under a fifth of its energy, and this one's width is more than that energy. That polarisation has no plasmon up to 24 eV.", "For light polarised in the direction in which the crystal conducts best, the ε₂ of the transitions between bands is already over 1 at 0.3 eV, the lowest energy that is looked at, so no onset is given.", "At 633 nm, depending on the polarisation, the reflectance runs from 74 to 77%, a contrast of 3 points.", "The absorption of a small sphere of it in water has no strong, clear peak between 0.5 and 5 eV, but rises to 110 μm² per μm³ by 5 eV. The sphere's plasmon needs ε₁ near −3.5 and a small ε₂.", "From 6.76 eV to 7.08 eV, ε₁ is negative for one polarisation and positive for another. But to count as hyperbolic it has to be larger in size than ε₂ in both, and no such range is 0.05 eV wide. Within that stretch it comes nearest at 6.86 eV, where ε is −0.06 + 3.5i along b and 0.06 + 3.5i at 37° from c."]}, "run_times": {"this_property": ["r²SCAN single point with independent-particle optics (7 atoms, 576 k-points, 129 bands, k·p interpolation between the k-points): 2.6 min on 4 vCPUs (AMD EPYC)."]}}